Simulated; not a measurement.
{"formula": "CaGeO3", "space_group": "C2/c", "property": "relaxed structure and formation energy", "method": {"name": "r²SCAN", "program": "dft", "known_error": "On oxides and halides in our tests, it missed measured formation enthalpies by 0.07 eV per atom and volumes by 1% on average. Its competing phases and elements may have used any of our builds. Put on one zero, their energies agreed within 0.13 meV per atom in nine of ten, but about one magnetic run in fifty ended in another state."}, "notes": ["A learned potential took the relaxation's first steps, and DFT finished it. No distortion of lower symmetry was looked for, except any that an order of spins or orbitals brings, so the crystal may be unstable against one.", "The hull is built from a list of measured and predicted phases of these elements, in the same method. Most of those were relaxed by a learned potential and then loosely by DFT, which in a few left the potential's cell as it was.", "A label such as Ca1 counts that element's sites, in the structure's order.", "The formation energy is relative to fcc Ca, diamond Ge and O₂ molecules.", "The gap in r²SCAN is typically 20 to 30% too narrow, by our tests."], "structure": {"cell": {"a": 11.96, "b": 6.927, "c": 10.952, "beta": 110.77}, "sites": [["Ca", "4c", 0.25, 0.25, 0], ["Ca", "8f", 0.0858, 0.2445, 0.4993], ["Ge", "4e", 0, 0.854, 0.25], ["Ge", "8f", 0.1345, 0.4468, 0.2451], ["O", "4e", 0, 0.3375, 0.25], ["O", "8f", 0.0534, 0.0539, 0.9045], ["O", "8f", 0.1223, 0.2953, 0.7483], ["O", "8f", 0.1249, 0.4043, 0.0869], ["O", "8f", 0.233, 0.3988, 0.3985]], "relaxed_in": "r²SCAN", "before_relaxation": {"source": "a calculated one from the Alexandria database", "space_group": "C2/c", "cell": {"a": 12.126, "b": 7.026, "c": 11.054, "beta": 110.88}, "sites": [["Ca", "4c", 0.25, 0.25, 0], ["Ca", "8f", 0.0867, 0.2428, 0.4992], ["Ge", "4e", 0, 0.853, 0.25], ["Ge", "8f", 0.1342, 0.4469, 0.2451], ["O", "4e", 0, 0.3361, 0.25], ["O", "8f", 0.0535, 0.055, 0.9048], ["O", "8f", 0.1228, 0.2949, 0.748], ["O", "8f", 0.1253, 0.4039, 0.0872], ["O", "8f", 0.2323, 0.3994, 0.3991]]}}, "values": {"formation_energy_eV_per_atom": -2.496, "energy_above_hull_meV_per_atom": 39, "cohesive_energy_eV_per_atom": 5.39, "band_gap_eV": 3.99, "gap_is_direct": false, "least_direct_gap_eV": 4.03, "density_g_per_cm3": 3.77, "volume_Å3_per_atom": 14.14, "magnetic_order": "none", "dimensions_of_bonding": 3, "is_polar": false, "nearest_neighbours_Å": {"Ge–O": 1.71, "Ca–O": 2.28}, "neighbours": {"Ca1 and Ca2": "8 O (2 at 2.28 to 2.30 and 6 at 2.59 to 2.65 Å, the nearest two 79 to 180° apart)", "Ge1 and Ge2": "4 O at 1.71 to 1.80 Å [GeO₄, with angles of 102 to 137°]", "O1 and O3": "2 Ge at 1.79 to 1.80 Å (130° apart) and 2 Ca at 2.63 to 2.65 Å", "O2, O4 and O5": "1 Ge at 1.71 to 1.72 Å and 3 Ca (1 at 2.28 to 2.30 and 2 at 2.59 to 2.65 Å)"}, "shortest_distances_of_other_pairs_Å": {"Ge–Ge": 3.26, "Ca–Ge": 3.32, "Ca–Ca": 3.92}, "lowest_mixture_of_other_formulas": [{"formula": "CaGe2O5", "space_group": "Pbam", "share_of_atoms": 0.533, "formation_energy_eV_per_atom": -2.285, "structure_is_from": "the Materials Project"}, {"formula": "Ca2GeO4", "space_group": "Pnma", "share_of_atoms": 0.467, "formation_energy_eV_per_atom": -2.803, "structure_is_from": "the Materials Project"}], "energy_above_that_mixture_meV_per_atom": 31}, "measured": ["Measured on CaGeO3 (perovskite, Pnma): density 5.17 g/cm³.", "Measured on CaGeO3 (P-1): formation enthalpy -1280 kJ/mol (298 K, thermochemical tables).", "Measured on CaGeO3 (Pnma): volume 10.32 Å³/atom (diffraction)."], "notes_on_the_results": {"notes": ["Through its 8 O, each Ca shares edges with 6 Ca and 4 Ge, and corners with 2 Ca and 2 Ge. Through its 4 O, each Ge shares edges with 4 Ca, and corners with 2 Ca and 2 Ge (Ge–O–Ge 130°).", "The crystal lies 39 meV per atom above another structure of this formula, one from the Materials Project in space group I4_1/a. That structure has a formation energy of −2.536 eV per atom and 12.1 Å³ per atom, and is listed with 80 atoms in its primitive cell. On its own mesh of k-points, that structure's gap is 3.4 eV in r²SCAN. The Materials Project or the COD lists a sample in that space group.", "The CaGe₂O₅ in the mixture lies 2 meV per atom below a measured form, which is in space group P-1 (COD 8103645).", "No moments survive from a start with parallel spins.", "The band gap is indirect, from a point near k = (0.12, 0, 0.23) to Γ. At their nearest, the two edges' k-points lie 0.18 Å⁻¹ apart. The least direct gap lies at Γ. Here k is in the reciprocal axes of the conventional cell."]}, "run_times": {"relaxation_and_ground_state": ["The learned potential PET-MAD, first guess at the structure, which DFT may not use (30 atoms): 13 s on 4 vCPUs (Intel Xeon).", "r²SCAN single point, 2 runs (30 atoms): 9 s (24 k-points, spin-polarised) and 15 s (96 k-points) on 16 vCPUs (AMD EPYC).", "r²SCAN relaxation (30 atoms, 24 k-points, 4 steps): 9 s on 16 vCPUs (AMD EPYC).", "r²SCAN single point with band energies, 2 runs (30 atoms, 24 k-points): 10 s (bands at 16 k-points) and 13 s (bands at 52 k-points) on 16 vCPUs (AMD EPYC).", "Together these used 16 vCPU-minutes."]}}